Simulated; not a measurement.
{"formula": "AlTaO4", "space_group": "C2/m", "property": "dielectric response", "method": {"name": "r²SCAN perturbation theory, at 0 K", "program": "dft", "known_error": "In our tests against measurements, in r²SCAN, electronic permittivities under 5, in transition metals' compounds, were typically 10% off (4 crystals), and static ones under 20 were 4% off (85, mostly measured at room temperature)."}, "notes": ["The indices and the reflectance, at normal incidence, hold well below the gap and above the vibrations, and the polarisability is by Clausius and Mossotti's relation. A single permittivity is a mean over directions, and the single index and the reflectance follow from the mean electronic permittivity. The principal indices are listed lowest first, and the birefringence is their spread.", "Tensors have x along a and y in the plane of a and b, and a Born tensor is that of the atom at its site's listed position, with a row for each direction of the field. An element's sites are numbered in the structure's order.", "The listed frequencies are harmonic, at Γ and transverse, with each degenerate set given once. Stability away from Γ wasn't calculated.", "The values leave out spin–orbit coupling.", "The remaining notes are on the crystal's structure and ground state.", "A real form can lie above another if it is made at high pressure or temperature. DFT can also misrank two forms, as r²SCAN puts rutile above anatase, and hcp Co above bcc.", "In a wide-gap oxide of Ti, V, Nb, Ta, Mo or W, the gap in r²SCAN is typically 0 to 15% below the measured edge of absorption, by our tests."], "values": {"static_permittivity": 11.1, "electronic_permittivity": 3.65, "ionic_permittivity": 7.44, "refractive_index": 1.91, "principal_refractive_indices": [1.855, 1.931, 1.943], "birefringence": 0.087, "reflectance_below_the_gap": 0.098, "electronic_polarisability_Å3_per_formula_unit": 7.89, "static_permittivity_tensor": [[9.99, 0, 0.98], [0, 13.3, 0], [0.98, 0, 9.95]], "electronic_permittivity_tensor": [[3.51, 0, 0.12], [0, 3.77, 0], [0.12, 0, 3.67]], "born_charges_e": [{"site": "Al", "mean": 3.42, "tensor": [[3.64, 0, -0.4], [0, 2.9, 0], [0.02, 0, 3.71]]}, {"site": "Ta", "mean": 5.52, "tensor": [[4.7, 0, 0.79], [0, 6.5, 0], [0.42, 0, 5.35]]}, {"site": "O1", "mean": -2.2, "tensor": [[-3.29, 0, -0.76], [0, -1.08, 0], [-0.58, 0, -2.24]]}, {"site": "O2", "mean": -2.01, "tensor": [[-1.04, 0, -0.14], [0, -1.12, 0], [0.02, 0, -3.87]]}, {"site": "O3", "mean": -2.21, "tensor": [[-2.44, 0, 0.46], [0, -2.31, 0], [0.17, 0, -1.88]]}, {"site": "O4", "mean": -2.51, "tensor": [[-1.57, 0, 0.06], [0, -4.9, 0], [-0.05, 0, -1.06]]}], "infrared_active_frequencies_cm-1": [207, 255, 280, 313, 324, 341, 368, 390, 469, 493, 503, 558, 702, 820, 954], "permittivity_that_each_adds": [0.67, 0.64, 0.01, 0.37, 0.95, 0.14, 0.5, 0.46, 0.7, 1.24, 0.67, 0.4, 0.32, 0.2, 0.18], "other_optical_frequencies_cm-1": [97, 136, 171, 203, 241, 284, 342, 352, 424, 436, 453, 466, 514, 569, 573, 734, 806, 945], "highest_polar_longitudinal_frequency_cm-1": 1054}, "structure": {"cell": {"a": 12.13, "b": 3.778, "c": 6.457, "beta": 107.69}, "sites": [["Al", "4i", 0.201, 0, 0.3208], ["Ta", "4i", 0.1057, 0, 0.7335], ["O", "4i", 0.0576, 0, 0.3646], ["O", "4i", 0.1414, 0, 0.0261], ["O", "4i", 0.2623, 0, 0.642], ["O", "4i", 0.3585, 0, 0.2975]], "relaxed_in": "r²SCAN", "starting_structure": "a measured one from the Crystallography Open Database"}, "ground_state": {"method": "r²SCAN", "program": "dft", "energy_above_hull_meV_per_atom": 7, "magnetic_order": "none"}, "notes_on_the_results": {"notes": ["Of the 7.44 that the ions add to the mean permittivity, 1.24 comes from the vibration at 493 cm⁻¹ (kinetic energy 84% O and 15% Al), 0.95 from that at 324 cm⁻¹ (66% O and 33% Al) and 0.70 from that at 469 cm⁻¹ (53% Al and 45% O). The lowest vibration that adds 0.1 or more is at 207 cm⁻¹ (38% Al, 33% O and 29% Ta), and adds 0.67. The polar vibrations' mean frequency, weighted by what each adds and taken over inverse squares, is 353 cm⁻¹.", "The lowest optical vibration's kinetic energy is 93% Ta, and the highest one's 97% O.", "The structure's symmetry forbids piezoelectricity.", "The remaining notes are on the crystal's structure and ground state.", "The crystal lies 7 meV per atom above another structure of this formula, a measured one (COD 9004254) in space group Pbcn."]}, "run_times": {"this_property": ["r²SCAN DFPT Γ-point phonons, permittivity and Born charges with their ground state (12 atoms, 72 k-points, 288-point k-mesh for the field's response in a reduced basis): 4.0 min on 16 vCPUs (AMD EPYC)."]}}